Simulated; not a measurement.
{"formula": "Ag14AuBi", "space_group": "Amm2", "property": "Bader charges", "method": {"name": "r²SCAN, with Bader's analysis of the density", "program": "our DFT code", "known_error": "In our tests on over 100 crystals, our DFT code's and VASP's mean charges of an element differed by 0.01 e in the median, and by about 0.3 e at most, in perchlorates, where our DFT code's match a calculation with all the electrons."}, "notes": ["A Bader charge is not an oxidation state: in a salt it's usually smaller, and in an alloy it also counts how the atoms share the space.", "Our own script averages the atoms' charges, and gives any maximum of the density on a bond between two like atoms of a non-metal or metalloid to those atoms.", "Electrons between the atoms, as in an electride, count as an atom's unless the density has a maximum there.", "The values leave out spin–orbit coupling."], "structure": {"cell": {"a": 9.609, "b": 5.902, "c": 10.217}, "sites": [["Ag", "2a", 0, 0, 0], ["Ag", "2a", 0, 0, 0.5018], ["Ag", "4c", 0.24, 0, 0.164], ["Ag", "4c", 0.2502, 0, 0.6672], ["Ag", "4d", 0, 0.2477, 0.7497], ["Ag", "4e", 0.5, 0.2485, 0.08], ["Ag", "8f", 0.2407, 0.2459, 0.9188], ["Au", "2b", 0.5, 0, 0.8312], ["Bi", "2b", 0.5, 0, 0.3298]], "relaxed_in": "r²SCAN", "starting_structure": "a calculated one from the Alexandria database"}, "values": {"mean_charges_e": {"Ag": 0.01, "Au": -0.45, "Bi": 0.32}, "mean_basin_volumes_Å3": {"Ag": 17.7, "Au": 20.8, "Bi": 21.8}}, "ground_state": {"method": "r²SCAN", "program": "our DFT code", "energy_above_hull_meV_per_atom": 45, "magnetic_order": "none"}, "run_times": {"this_property": ["Our DFT code, r²SCAN single point with Bader charges (16 atoms, 864 k-points): 95 s on 16 vCPUs (Intel Xeon)."]}}